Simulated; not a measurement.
{"formula": "CaV4S8", "space_group": "Cm", "property": "band gap and magnetic moments under pressure", "method": {"name": "r²SCAN, from cells of slightly less and more volume with the shape and atoms relaxed, at 0 K", "program": "dft", "known_error": "In our tests of r²SCAN on nine mostly stiff crystals without moments, the gap's dE/d ln V was on average 1.0 eV from the measured one and its dE/dP 7 meV per GPa, though a soft crystal's error per GPa can be many times that, and those tests say nothing of a magnet's slopes."}, "notes": ["The remaining notes are on the crystal's structure and ground state.", "r²SCAN can choose the wrong magnetic order, or give one to a crystal that really has none."], "caution": "Some of these results are doubtful; see the notes after them.", "values": {"gap_slope_with_pressure_meV_per_GPa": -33.7, "gap_slope_with_log_volume_eV": 1.44, "least_direct_gap_slope_with_log_volume_eV": 0.93, "log_moment_slope_with_log_volume": 0.27, "hydrostatic_bulk_modulus_GPa": 42.6}, "structure": {"cell": {"a": 11.685, "b": 6.883, "c": 7.68, "beta": 119.91}, "sites": [["Ca", "2a", 0, 0, 0], ["V", "2a", 0.0012, 0, 0.5185], ["V", "2a", 0.4945, 0, 0.499], ["V", "4b", 0.2207, 0.274, 0.4898], ["S", "2a", 0.2186, 0, 0.7045], ["S", "2a", 0.2533, 0, 0.3138], ["S", "2a", 0.7206, 0, 0.7233], ["S", "2a", 0.7407, 0, 0.2847], ["S", "4b", 0.462, 0.2485, 0.6945], ["S", "4b", 0.4889, 0.252, 0.2846]], "relaxed_in": "r²SCAN", "starting_structure": "a calculated one from the Alexandria database"}, "ground_state": {"method": "r²SCAN", "program": "dft", "energy_above_hull_meV_per_atom": 28, "band_gap_eV": 0.07, "magnetic_order": "ferromagnetic", "kind_of_order_is_decided_in_this_method": false}, "notes_on_the_results": {"notes": ["With 1% less and more volume (steps of 0.01 in ln V), and the shape and atoms relaxed, in the same magnetic order, the pressure changes by +0.43 and −0.42 GPa, which is a bulk modulus of 42.6 GPa. Each 1% of volume changes a by 0.22%, b by 0.17% and c by 0.51%, and the angles too.", "The r²SCAN gap changes by −15 meV when squeezed and by +14 meV when stretched, so dE/d ln V is 1.44 eV and dE/dP is −33.7 meV per GPa.", "The least direct gap changes by −9 meV when squeezed and by +9 meV when stretched, so its dE/d ln V is 0.93 eV and its dE/dP is −21.8 meV per GPa.", "The integral of the spin density's size, which is 0.62 μB per atom, changes by −0.27% when squeezed and by +0.27% when stretched, so d ln m/d ln V is 0.27. The net moment doesn't change.", "Its elastic constants didn't settle whether the structure is mechanically stable, and these results are for it with its symmetry kept.", "A slope of under 1 eV in the volume is within the method's error, so even its sign is unsure.", "The remaining notes are on the crystal's structure and ground state.", "The crystal's relaxation began in space group R-3m with 13 atoms in the primitive cell, and didn't keep that symmetry.", "The magnetic order is undecided, since an order that lay near or below parallel spins in rougher runs has no final run on this structure.", "The gap depends on the magnetic order: on the k-points of the final runs in r²SCAN, an order with opposed spins at +12.5 meV per V has a gap of about 0.4 eV, where the given order has none.", "Calculated moments can open a gap as narrow as this crystal's in one that is really a metal, as r²SCAN's do in TaSe₂, though a real gap may also be wider."]}, "run_times": {"this_property": ["r²SCAN relaxation in a fixed cell, 7 runs (26 atoms, 192 k-points, spin-polarised): from 49 s (1 step) to 10 min (7 steps) on 16 vCPUs, summing to 36 min.", "r²SCAN single point, 3 runs (13 atoms, 336 k-points, spin-polarised): 19 to 48 s each on 16 vCPUs, summing to 1.9 min.", "r²SCAN single point with band energies, 3 runs (13 atoms, 336 k-points, spin-polarised): from 40 s (bands at 142 k-points) to 1.8 min (bands at 245 k-points) on 16 vCPUs, summing to 3.4 min.", "Together these used 11 vCPU-hours."]}}